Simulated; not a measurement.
{"formula": "BaIn2Se4", "space_group": "Fddd", "property": "point defect", "of": {"defect": "K on Ba's site", "site": ["Ba", "8b", 0.125, 0.125, 0.625]}, "method": {"name": "HSE06 supercell at one k-point, with the atoms held where r²SCAN+rVV10 left them after a search in PBEsol, and corrected for its size", "program": "VASP 6.6.1, with our DFT code for the band gap and the permittivities, and pydefect 0.10.1 for the correction", "known_error": "Only two deep acceptors' levels were checked, which were 0.06 and 0.13 eV deeper than measured; it binds localised holes less deeply than our study in r²SCAN, by up to 2 eV in the widest gaps."}, "notes": ["Only the nearest neighbours are listed, so longer bonds may be left out.", "The remaining notes are on the crystal's structure and ground state.", "The gap in r²SCAN+rVV10 is typically 20 to 30% too narrow, by our tests."], "caution": "Some of these results are doubtful; see the notes after them.", "values": {"host_band_gap_eV": 2.67, "stable_charges": [0, -1], "further_charges_may_be_stable": true, "transition_levels": [{"charges": "0/-1", "above_valence_band_eV": null, "below_conduction_band_eV": null}]}, "structure": {"origin_choice": 2, "cell": {"a": 13.639, "b": 22.529, "c": 22.768}, "sites": [["Ba", "8a", 0.125, 0.125, 0.125], ["Ba", "8b", 0.125, 0.125, 0.625], ["Ba", "16g", 0.125, 0.125, 0.3726], ["In", "32h", 0.0868, 0.3043, 0.2498], ["In", "32h", 0.1245, 0.2613, 0.7507], ["Se", "32h", 0.001, 0.25, 0.3372], ["Se", "32h", 0.0014, 0.2504, 0.6633], ["Se", "32h", 0.0043, 0.0927, 0.2488], ["Se", "32h", 0.0166, 0.0853, 0.7512]], "relaxed_in": "r²SCAN+rVV10", "starting_structure": "a calculated one from the Materials Project"}, "ground_state": {"method": "r²SCAN+rVV10", "program": "our DFT code", "energy_above_hull_meV_per_atom": 0, "magnetic_order": "none"}, "notes_on_the_results": {"notes": ["Charges from +1 to −1 were calculated, in a supercell of 56 atoms whose images lie 13.2 Å apart. There, at one mean-value k-point, away from Γ, VASP relaxed ten defect structures with PBEsol, and then, with r²SCAN+rVV10, the best at each charge that the defect held. A relaxation stops, often at its first step in the second functional, once it is predicted to gain under 4 meV more in the first or 8 meV in the second, and that gain is counted. One that runs out of steps may have up to 50 meV left. The size correction (after Kumagai and Oba) uses a static permittivity of 8.0 to 10.6 by axis. Of three sites it is on the one that is lowest at a charge of −1, by 0.01 and 0.04 eV in PBEsol. Its other charges were started only there, and on another site its levels may differ.", "VASP then ran HSE06 on two of the defect's structures and on the perfect cell, with the atoms held. Those are the states that were stable in r²SCAN or might become so, and the hybrid hasn't tested any other charge. The valence-band top is the perfect cell's highest level, moved by r²SCAN's step from its k-point to the true top, and the gap of 2.7 eV is HSE06's by our DFT code.", "As the Fermi level rises through the gap, the defect's charge goes from 0 to −1. (0/−1) isn't settled: at a charge of 0, the study in r²SCAN, with self-interaction taken out, traps its hole, and the hybrid binds it less than that study does, and by under 0.6 eV if at all, on a structure from that study. It isn't known whether the defect can turn positive.", "Counting from the valence-band top, the study from r²SCAN+rVV10's energies, in the same gap, has (0/−1) at 0.42 eV. That study's energy at a charge of 0 isn't plain r²SCAN's, whose self-interaction tends to spread a carrier. The trapped hole's energy is taken from its orbital, as calculated in the same structure without that carrier.", "At a charge of −1, it has 8 Se at 3.36 to 3.45 Å, where Ba had 8 Se at 3.35 to 3.40 Å.", "With self-interaction taken out, the study in r²SCAN traps a hole 0.42 eV from the valence-band top, at a charge of 0. Methods can differ by half an eV or more on such a carrier, even on one structure.", "These further numbers aren't settled. A state at a charge of 0 isn't counted, since a carrier is bound less than in r²SCAN with its self-interaction taken out. If it is counted, then by HSE06's own states, at 0 and −1, (0/−1) lies 0.16 eV above the valence-band top. The energy of so spread a hole depends on the cell. At its one k-point, the perfect crystal's highest filled level lies 0.09 eV below the valence-band top, and the hole gains up to 0.07 eV by exchange with itself.", "No starting structure put a second hole into the first one's distortion, so a state with two may lie lower than any here, which would deepen its level or add one.", "HSE06 often makes so wide a gap too narrow, by a few tenths of an eV or, in the widest, by over 2 eV, so levels may lie further from one edge or both than is given, and one just inside the true gap may be missed."]}, "run_times": {"this_property": ["Our DFT code, r²SCAN single point, 2 runs (56 atoms): 13 s (9 k-points) and 30 s (3×3×3 k-mesh) on 16 vCPUs (AMD EPYC).", "Our DFT code, r²SCAN single point with band energies, 3 runs (56 atoms): from 22 s (9 k-points, bands at 4 k-points) to 35 s (3×3×3 k-mesh, bands at 4 k-points) on 16 vCPUs (AMD EPYC), summing to 90 s.", "Our DFT code, HSE06 single point (56 atoms, 3 k-points): 6.6 min on 32 vCPUs (AMD EPYC).", "Our DFT code, r²SCAN DFPT Γ-point phonons, permittivity and Born charges with their ground state (56 atoms, 2×2×2 k-mesh, further k-points of its own for the field's response): 9.4 min on 16 vCPUs (AMD EPYC).", "pydefect, finite-size charge corrections, 16 runs: 1 to 2 s each on 4 vCPUs (AMD EPYC), summing to 30 s.", "Its runs, timed or not, include those on the perfect crystal, and the semilocal search for the defect's structures."]}}